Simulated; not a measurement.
{"formula": "Bi2SnF8", "space_group": "C2/m", "property": "orbital make-up of the electronic states", "method": {"name": "r²SCAN, with Löwdin's projections of the states", "program": "our DFT code", "known_error": "In our tests on 61 crystals, our DFT code and VASP agreed within 0.05 eV on a centre and 1 point on a share nine times in ten, but another choice of orbitals often changes a share by 10 to 60% of itself, and typically moves a centre by 0.1 eV, or by 0.3 for an early metal's d and 0.7 for a metal's p."}, "notes": ["Our DFT code projects the states on free atoms' orbitals, made orthogonal by Löwdin's method, and our own script averages over energy, so counts and shares are approximate.", "A shell's centre is the mean energy of the middle 80% of its filled states, over all its element's atoms, and its marks are the means around their 10% and 90% points. Its count includes its share of the bonds, so a formally empty shell has one too.", "What a shell has below the lowest energy that is counted, as in the 2s bands of N, O and F, is left out, so its count can be short.", "Energies are from the valence-band top, and states are counted down to −12 eV, or −17 for Bi 6s and Sn 5s. A shell may have gaps between its marks, so its centre is a mean and needn't be a level. Weight in a distant band can pull a mark far out, and the centre too.", "The shares of the highest filled and the lowest empty state are means over any states that are degenerate with them. Those within 0.3 eV can differ, since a flatter band nearby can outweigh that state.", "The rest of the states lies in shells that aren't named, such as most elements' outer s, or in no orbital, as between the atoms.", "These states are calculated without spin–orbit coupling, which would split Bi 6p and Sn 5p.", "The remaining notes are on the crystal's structure and ground state.", "Without spin–orbit coupling, the gap in r²SCAN of a compound of Pb, Bi or Po can be far wider than the real one, as it is in PbTe and Bi₂Te₃.", "With spin–orbit coupling a gap in r²SCAN is usually too narrow, so it needn't be nearer the real one than the gap without."], "values": {"filled_shells": {"Bi 6s": {"electrons_per_atom": 1.9, "centre_eV": -7.4, "lower_mark_eV": -9.6, "upper_mark_eV": -0.6}, "Bi 6p": {"electrons_per_atom": 0.9, "centre_eV": -4.37, "lower_mark_eV": -5.1, "upper_mark_eV": -3.1}, "Sn 5s": {"electrons_per_atom": 1.9, "centre_eV": -3.01, "lower_mark_eV": -5.8, "upper_mark_eV": -0.2}, "Sn 5p": {"electrons_per_atom": 0.6, "centre_eV": -3.77, "lower_mark_eV": -4.7, "upper_mark_eV": -2.5}, "F 2p": {"electrons_per_atom": 5.6, "centre_eV": -3.03, "lower_mark_eV": -4.8, "upper_mark_eV": -1.5}}, "shares_within_0.3_eV_of_the_valence_band_top_percent": {"F 2p": 54, "Sn 5s": 37, "Bi 6s": 7, "the rest": 1}, "shares_within_0.3_eV_of_the_conduction_band_bottom_percent": {"Sn 5p": 46, "Bi 6p": 33, "F 2p": 10, "Sn 5s": 1, "the rest": 10}, "shares_of_the_highest_filled_state_percent": {"F 2p": 54, "Sn 5s": 36, "Bi 6s": 9, "the rest": 1}, "shares_of_the_lowest_empty_state_percent": {"Sn 5p": 60, "Bi 6p": 19, "F 2p": 9, "the rest": 11}}, "structure": {"cell": {"a": 7.122, "b": 10.517, "c": 4.349, "beta": 103.3}, "sites": [["Bi", "4g", 0, 0.3192, 0], ["Sn", "2c", 0, 0, 0.5], ["F", "4h", 0, 0.2386, 0.5], ["F", "4i", 0.359, 0, 0.6867], ["F", "8j", 0.1873, 0.1364, 0.0811]], "relaxed_in": "r²SCAN", "starting_structure": "a calculated one from the Alexandria database"}, "ground_state": {"method": "r²SCAN", "program": "our DFT code", "energy_above_hull_meV_per_atom": 73, "magnetic_order": "none"}, "run_times": {"this_property": ["Our DFT code, r²SCAN single point with density of states (11 atoms, 150 k-points, 1,300-point k-mesh for the density of states): 26 s on 16 vCPUs (AMD EPYC)."]}}